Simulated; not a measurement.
{"formula": "KMg4Mn6O15", "space_group": "Im-3m", "property": "magnetic ground state among collinear orders", "method": {"name": "r²SCAN+U (U = 1.7 eV on Mn)", "program": "dft", "known_error": "On oxides and halides with a U in our tests, it told rightly whether a magnet has a net moment or is an antiferromagnet in 158 of 184, missed measured ordered moments by 0.3 μB on average, and gave an order to 10 of 11 that really have none. Its competing phases and elements may have used one too. Put on one zero, their energies agreed within 0.13 meV per atom in nine of ten, but about one magnetic run in fifty ended in another state."}, "notes": ["The moments are spins alone, and a site's is that within a sphere whose radius is about 0.4 of its atom's shortest bond.", "A label such as O1 counts that element's sites, in the structure's order.", "The polarisation is averaged over about 0.1 eV."], "caution": "Some of these results are doubtful; see the notes after them.", "structure": {"cell": {"a": 8.274}, "sites": [["K", "2a", 0, 0, 0], ["Mg", "8c", 0.25, 0.25, 0.25], ["Mn", "12d", 0.25, 0, 0.5], ["O", "6b", 0, 0.5, 0.5], ["O", "24h", 0, 0.2691, 0.2691]], "relaxed_in": "r²SCAN+U (U = 1.7 eV on Mn)", "starting_structure": "a calculated one from the Materials Cloud three-dimensional crystals database, as copied in the data set Massive Atomic Diversity"}, "values": {"magnetic_order": "ferromagnetic", "kind_of_order_is_decided_in_this_method": true, "net_moment_μB_per_formula_unit": 21.0, "magnetisation_T": 0.86, "site_moments_μB": {"Mn": 3.09, "O1": -0.03}, "spin_polarisation_at_fermi_level_percent": 100, "whole_band_gap_of_the_insulating_spin_eV": 4.19, "list_of_orders": [{"order": "parallel spins", "energy_meV_per_magnetic_atom": 0}, {"order": "spins opposed in 1/3 of the Mn–Mn pairs at 2.93 Å and none at 4.14 Å", "energy_meV_per_magnetic_atom": 22}, {"order": "spins opposed in 2/3 of the Mn–Mn pairs at 2.93 Å and none at 4.14 Å", "energy_meV_per_magnetic_atom": 38}, {"order": "spins opposed in all of the Mn–Mn pairs at 2.93 Å and none at 4.14 Å", "energy_meV_per_magnetic_atom": 59}, {"order": "spins opposed in half of the Mn–Mn pairs at 2.93 Å and all at 4.14 Å", "energy_meV_per_magnetic_atom": 284}]}, "ground_state": {"method": "r²SCAN+U", "program": "dft", "energy_above_hull_meV_per_atom": 0}, "notes_on_the_results": {"notes": ["By their coarse meshes of k-points, the list's energies can be several meV off.", "The pairs that O bridges at over 140° are Mn–O–Mn at 4.14 Å (180°).", "This is the lowest state found from eight collinear starts. The list's distances and energies, per Mn, are from rougher runs with fewer k-points, on the structure relaxed from parallel spins. With the two compared states relaxed and with the full k-points, the best other state lies 17.6 meV per Mn higher. The list leaves out further states, from +102 up.", "The electrons with a U may settle in several states, and this is the lowest that a search found in this cell.", "It is a half-metal, with its gap in the minority spin.", "The crystal comes out as a metal with its U, which suits insulators: a U favours moments, and an order of charges or orbitals that would open a gap can be missed."]}}